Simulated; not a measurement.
{"formula": "Rb3Ac3UTe8", "space_group": "R-3m", "property": "Bader charges", "method": {"name": "r²SCAN+rVV10, with Bader's analysis of the density", "program": "our DFT code", "known_error": "In our tests on over 100 crystals, our DFT code's and VASP's mean charges of an element differed by 0.01 e in the median, and by about 0.3 e at most, in perchlorates, where our DFT code's match a calculation with all the electrons."}, "notes": ["Sites are numbered by element in the order of the structure's list, and are given only where an element's atoms differ by 0.05 e or more.", "A Bader charge is not an oxidation state: in a salt it's usually smaller, and in an alloy it also counts how the atoms share the space.", "Our own script averages the atoms' charges, and gives any maximum of the density on a bond between two like atoms of a non-metal or metalloid to those atoms.", "The values leave out spin–orbit coupling.", "The remaining notes are on the crystal's structure and ground state.", "A partly filled 5f shell has several states in r²SCAN, and a calculation can end in one that is up to 0.1 eV per atom above the lowest, with another gap and another ranking of the magnetic orders.", "The ground state's moments on uranium are the spins alone, without the orbital moments that spin–orbit coupling brings. The real moments on uranium, and their order, may be quite different, or they may vanish.", "Spin–orbit coupling, which is left out, splits the 5f bands of uranium, and may change the band gap markedly.", "With moments on an open 5f shell, the gap in r²SCAN+rVV10 was typically one to two thirds of HSE06's in our tests, both without spin–orbit coupling, which may narrow them.", "r²SCAN+rVV10 can choose the wrong magnetic order, or give one to a crystal that really has none."], "caution": "The crystal's structure or ground state is in some doubt; see the notes after the results.", "structure": {"cell": {"a": 9.525, "c": 25.578}, "sites": [["Rb", "9d", 0.5, 0, 0.5], ["Ac", "9e", 0.5, 0, 0], ["U", "3a", 0, 0, 0], ["Te", "6c", 0, 0, 0.2606], ["Te", "18h", 0.1562, 0.8438, 0.0681]], "relaxed_in": "r²SCAN+rVV10", "starting_structure": "a calculated one from the Alexandria database"}, "values": {"mean_charges_e": {"Rb": 0.79, "Ac": 1.92, "U": 1.84, "Te": -1.25}, "charges_of_unlike_sites_e": {"Te1": -1.35, "Te2": -1.22}, "mean_basin_volumes_Å3": {"Rb": 30.6, "Ac": 27.9, "U": 23.4, "Te": 54.7}}, "ground_state": {"method": "r²SCAN+rVV10", "program": "our DFT code", "energy_above_hull_meV_per_atom": 47, "magnetic_order": "ferromagnetic", "kind_of_order_is_decided_in_this_method": false}, "notes_on_the_results": {"notes": ["The basins leave out 5% of the cell, where the density is under 0.001 electrons per bohr³.", "The remaining notes are on the crystal's structure and ground state.", "The magnetic order is undecided, since the lowest states are too close to rank with confidence.", "A distortion to a lower symmetry shifts atoms by up to 0.03 Å, which is averaged out in the structure that is given."]}, "run_times": {"this_property": ["Our DFT code, r²SCAN+rVV10 single point with Bader charges, with its SCF unconverged (30 atoms, 36 k-points, spin-polarised): 27 min on 16 vCPUs (Intel Xeon).", "Our DFT code, r²SCAN+rVV10 single point with Bader charges (30 atoms, 36 k-points, spin-polarised): 38 min on 32 vCPUs (Intel Xeon).", "Together these used 27 vCPU-hours."]}}